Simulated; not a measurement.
{"formula": "In6TeO12", "space_group": "R-3", "property": "point defect", "of": {"defect": "O vacancy", "site": ["O", "18f", 0.0221, 0.2207, 0.3962]}, "method": {"name": "HSE06 supercell at one k-point, with the atoms held where r²SCAN left them after a search in PBEsol, and corrected for its size", "program": "VASP 6.6.1, with our DFT code for the band gap and the permittivities, and pydefect 0.10.1 for the correction", "known_error": "Seven anion vacancies' levels were 0.5 eV from measured ones on average."}, "notes": ["VASP then ran HSE06 on three of the defect's structures and on the perfect cell, with the atoms held. Those are the states that were stable in r²SCAN or might become so, and the hybrid hasn't tested any other charge. The valence-band top is the perfect cell's highest level, moved by r²SCAN's step from its k-point to the true top, and the gap of 2.9 eV is HSE06's by our DFT code. These values leave out spin–orbit coupling, which hardly changes the ground state's gap.", "The remaining notes are on the crystal's structure and ground state.", "The gap of an oxide of Zn, Cd, In or tetravalent Sn in r²SCAN is often half the real one."], "caution": "Some of these results are doubtful; see the notes after them.", "structure": {"cell": {"a": 9.479, "c": 9.016}, "sites": [["In", "18f", 0.0361, 0.2507, 0.6447], ["Te", "3a", 0, 0, 0], ["O", "18f", 0.0221, 0.2207, 0.3962], ["O", "18f", 0.0272, 0.1839, 0.8842]], "relaxed_in": "r²SCAN", "starting_structure": "a calculated one from the Materials Project"}, "values": {"host_band_gap_eV": 2.87, "stable_charges": [2, 0], "further_charges_may_be_stable": true, "transition_levels": [{"charges": "+2/0", "above_valence_band_eV": 2.81, "below_conduction_band_eV": 0.06}]}, "ground_state": {"method": "r²SCAN", "program": "our DFT code", "energy_above_hull_meV_per_atom": 4, "magnetic_order": "none"}, "notes_on_the_results": {"notes": ["Charges from +2 to 0 were calculated, in a supercell of 76 atoms whose images lie 9.5 Å apart. There, at one mean-value k-point, away from Γ, VASP relaxed eight defect structures with PBEsol, and then, with r²SCAN, the best at each charge that the defect held. A relaxation stops, often at its first step in the second functional, once it is predicted to gain under 4 meV more in the first or 8 meV in the second, and that gain is counted. One that runs out of steps may have up to 50 meV left. The size correction (after Kumagai and Oba) uses a static permittivity of 14.0 to 15.0 by axis. Of two sites it is on the one that is lowest at a charge of +2, by 0.43 eV in PBEsol. Its other charges were started only there, and on another site its levels may differ.", "As the Fermi level rises through the gap, the defect's charge goes from +2 to 0. (+2/0) lies 2.81 eV above the valence-band top and 0.06 eV below the conduction-band bottom. It takes more than one electron at once, but there the charge +1 lies 0.00 eV higher by a hydrogen-like estimate, so near that a negative U isn't shown. No negative state was found to be stable in the gap.", "Counting from the valence-band top, the study from r²SCAN's energies, in the same gap, has (+2/0) at 2.78 eV.", "At a charge of +2, its 4 nearest In (at first 2.08 to 2.25 Å away) move about 0.2 Å outwards. At a charge of 0, its 4 nearest In (at first 2.08 to 2.25 Å away) move by up to 0.2 Å outwards and 0.2 Å inwards.", "No run was made at a negative charge, since the search stops where PBEsol shows no level of the defect's own for more electrons, so such a state isn't ruled out.", "HSE06 often makes so wide a gap too narrow, by a few tenths of an eV or, in the widest, by over 2 eV, so levels may lie further from one edge or both than is given, and one just inside the true gap may be missed."]}, "run_times": {"this_property": ["Our DFT code, HSE06 single point with band energies (19 atoms, 54 k-points, bands at 2 k-points): 71 s on 16 vCPUs (AMD EPYC).", "Our DFT code, r²SCAN single point with band energies (19 atoms, 100 k-points, bands at 4 k-points): 13 s on 4 vCPUs (AMD EPYC).", "Our DFT code, r²SCAN DFPT Γ-point phonons, permittivity and Born charges with their ground state (19 atoms, 81 k-points, further k-points of its own for the field's response): 58 s on 16 vCPUs (AMD EPYC).", "pydefect, finite-size charge corrections, 9 runs: 2 to 3 s each on 4 vCPUs, summing to 21 s.", "Its runs, timed or not, include those on the perfect crystal, and the semilocal search for the defect's structures."]}}